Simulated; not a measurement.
{"formula": "Sc3IrO7", "space_group": "C222_1", "property": "Bader charges", "method": {"name": "r²SCAN, with Bader's analysis of the density", "program": "our DFT code", "known_error": "In our tests on over 100 crystals, our DFT code's and VASP's mean charges of an element differed by 0.01 e in the median, and by about 0.3 e at most, in perchlorates, where our DFT code's match a calculation with all the electrons."}, "notes": ["Sites are numbered by element in the order of the structure's list, and are given only where an element's atoms differ by 0.05 e or more.", "A Bader charge is not an oxidation state: in a salt it's usually smaller, and in an alloy it also counts how the atoms share the space.", "Our own script averages the atoms' charges, and gives any maximum of the density on a bond between two like atoms of a non-metal or metalloid to those atoms.", "The values leave out spin–orbit coupling.", "The remaining notes are on the crystal's structure and ground state.", "The ground state's band edges weren't searched for again with spin–orbit coupling, so its gap with that may be too wide. The ground state's two gaps alone don't show whether spin–orbit coupling has inverted the bands.", "The magnetic orders were compared without spin–orbit coupling, which is strong on Ir, and can change which is lowest.", "r²SCAN can choose the wrong magnetic order, or give one to a crystal that really has none."], "caution": "The crystal's structure or ground state is in some doubt; see the notes after the results.", "structure": {"cell": {"a": 7.155, "b": 9.945, "c": 6.954}, "sites": [["Sc", "4a", 0.034, 0, 0], ["Sc", "8c", 0.2325, 0.2648, 0.7546], ["Ir", "4a", 0.5014, 0, 0], ["O", "4b", 0, 0.1316, 0.25], ["O", "4b", 0, 0.5849, 0.25], ["O", "4b", 0, 0.8605, 0.25], ["O", "8c", 0.1943, 0.3695, 0.0352], ["O", "8c", 0.2104, 0.3756, 0.4725]], "relaxed_in": "r²SCAN", "starting_structure": "a calculated one from the Alexandria database"}, "values": {"mean_charges_e": {"Sc": 2.13, "Ir": 2.12, "O": -1.22}, "charges_of_unlike_sites_e": {"O1": -1.41, "O2": -1.08, "O3": -1.34, "O4": -1.14, "O5": -1.2}, "mean_basin_volumes_Å3": {"Sc": 8.6, "Ir": 11.4, "O": 12.4}}, "ground_state": {"method": "r²SCAN", "program": "our DFT code", "energy_above_hull_meV_per_atom": 62, "magnetic_order": "antiferromagnetic"}, "notes_on_the_results": {"notes": ["The remaining notes are on the crystal's structure and ground state.", "Without a U, the gap in r²SCAN of a compound with moments on an open d shell can be several times too narrow.", "By the formula's charges, its Ir has four 5d electrons, and in an octahedron spin–orbit coupling usually leaves such an ion with no moment (J = 0). So the real crystal may well have no moments on Ir, and no order of them. In our tests K₂OsBr₆ and Ba₂YIrO₆ kept their moments even with the coupling, though both are really non-magnetic (Warzanowski et al., doi:10.1103/PhysRevB.108.125120, 2023; and Hammerath et al., arXiv:1707.06027, 2017)."]}, "run_times": {"this_property": ["Our DFT code, r²SCAN single point with Bader charges (44 atoms, 90 k-points, spin-polarised): 98 s on 16 vCPUs (AMD EPYC)."]}}